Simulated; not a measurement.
{"formula": "Ca2CuSb2", "space_group": "Cmc2_1", "property": "optical response and colour of a metal", "method": {"name": "r²SCAN+rVV10", "program": "dft", "known_error": "In our tests on 21 metals, its reflectance near 633 nm missed the measured one by 4 percentage points in the median, but by 19 to 28 in copper, TiN and AuAl₂, and in an earlier test by 38 in VN."}, "notes": ["The spectrum is that of independent particles, without local fields or spin–orbit coupling. The free electrons' damping isn't calculated, but taken as 0.1 eV. The transitions between bands are smeared by 0.1 eV, and their lifetimes, which would smooth peaks and dips, are left out.", "A reflectance is a flat surface's at normal incidence, and the colour is that of its mirror reflection in daylight. They and ε are means over polarisations. The film is free-standing and has that mean ε, and the sunlight is AM1.5G. The sphere is far smaller than the wavelength, and a value for a range is a mean over photon energy.", "r²SCAN+rVV10 puts the filled d bands of Cu too high, so any transitions from them begin too low, in a true metal by some tenths of an eV.", "The lowest plasmon is taken as the first energy at which ε₁ rises through zero with an ε₂ under 2, or under 5 if that zero is sharp. The strongest peak of energy loss can lie far higher."], "structure": {"cell": {"a": 4.518, "b": 16.514, "c": 7.139}, "sites": [["Ca", "4a", 0, 0.016, 0], ["Ca", "4a", 0, 0.2088, 0.2839], ["Cu", "4a", 0, 0.4129, 0.1554], ["Sb", "4a", 0, 0.1618, 0.7316], ["Sb", "4a", 0, 0.4308, 0.7793]], "relaxed_in": "r²SCAN+rVV10", "starting_structure": "a calculated one from the Open Quantum Materials Database"}, "values": {"unscreened_plasma_energy_of_free_electrons_eV": 2.54, "least_unscreened_plasma_energy_over_polarisations_eV": 1.93, "polarisation_of_plasmon_and_onset": "along a", "lowest_plasmon_eV": 1.32, "interband_onset_eV": null, "width_of_clear_window_above_plasmon_eV": 0.0, "reflectance_percent": {"450 nm": 38, "550 nm": 28, "633 nm": 22, "650 nm": 22}, "permittivity_at_633_nm": {"ε1": 6.3, "ε2": 3.2}, "interband_ε2": {"0.5 eV": 24, "0.75 eV": 18, "1 eV": 9.3, "1.25 eV": 3.7, "1.5 eV": 3.2, "2 eV": 3.0, "3 eV": 12, "5 eV": 7.0}, "colour_CIELAB": {"L*": 60, "a*": -3, "b*": -13, "C*": 14}, "sunlight_absorbed_by_an_opaque_piece_percent": 64, "daylight_through_a_10_nm_film_percent": 60, "width_of_hyperbolic_range_eV": 0.0, "absorption_of_a_small_sphere_in_water_um2_per_um3": {"400 to 700 nm": 7.4, "700 to 1350 nm": 12}, "mean_interband_ε2_from_800_to_2500_nm": 11}, "ground_state": {"method": "r²SCAN+rVV10", "program": "dft", "energy_above_hull_meV_per_atom": 96, "magnetic_order": "none"}, "notes_on_the_results": {"notes": ["The free electrons' plasma energy is 2.54 eV (3.2 along a, 1.9 along b and 2.3 along c). The plasmon is given for light polarised along a, where the crystal conducts best. With the transitions between bands, the lowest plasmon lies at 1.32 eV, where that polarisation's ε₁ rises through zero and ε₂, with the free electrons' part, is 2.2. With such a loss a zero counts only if its width is under a fifth of its energy, and this one's width is 0.21 eV, which depends on the assumed damping. By axis, the lowest plasmons are: 1.32 eV along a, 1.39 eV (a zero at 0.32 eV is too damped) along b and none under 8 eV (a zero at 1.02 eV is too damped) along c.", "Up to 8 eV, the mean ε₂ of the transitions between bands has local peaks of 4.7 at 1.7 eV and 14 at 3.4 eV. For light polarised along a, the ε₂ of the transitions between bands is already over 1 at 0.3 eV, the lowest energy that is looked at, so no onset is given. It is over 1 at the plasmon, so no clear window, in which it would stay under 1, opens there.", "Between 0.5 and 5 eV, a small sphere of it in water absorbs with its most prominent peak at 1.22 eV, where its cross-section for each volume is 22 μm² per μm³ and ε is −2.4 + 2.9i for the polarisation that absorbs most. By 5 eV that cross-section has risen further, to 66. The sphere's plasmon needs ε₁ near −3.5 and a small ε₂.", "From 0.33 eV to 0.72 eV, ε₁ is negative for one polarisation and positive for another, and that is the widest of several such stretches. But to count as hyperbolic it has to be larger in size than ε₂ in both, and no such range is 0.05 eV wide. Within that stretch it comes nearest at 0.56 eV, where ε is −32 + 28i along a, 8.7 + 33i along b and −11 + 15i along c."]}, "run_times": {"this_property": ["r²SCAN+rVV10 single point with independent-particle optics (10 atoms, 240 k-points, 120-point k-mesh for the optics, 164 bands, k·p interpolation between the k-points): 3.6 min on 4 vCPUs (Intel Xeon)."]}}